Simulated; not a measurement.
{"film": "amorphous In–Ga oxide (In:Ga = 1:1)", "defect": "one H in an oxygen vacancy", "method": "Plane-wave PAW DFT in VASP 6.6.1, with the potentials In_d, Ga_d_GW, Zn, O and H, at 450 eV, in a periodic amorphous cell of about 72 metal atoms, made self-consistent at the one k-point (¼, ¼, ¼). Each run begins with a rough one in PBEsol, which in a charged cell gives a BRMIX warning, as it starts from neutral atoms. Every run is a single point at a structure that r²SCAN relaxed in our DFT code, in a cell that a learned potential had quenched. A defect's structure is a minimum from a search about one site. It needn't be the lowest there, nor its charge the stable one. The cell has one defect for about 100 O, and a uniform background cancels any charge. Its O are matched to the perfect film's by the least movement, which also names any vacant site, and a distance from the defect is from the nearest of that site and its H. r²SCAN and LAK are meta-GGAs, and HSE06 is a screened hybrid. A shift is a core electron's binding energy, as XPS sees it, less its element's mean in the perfect cell. An initial-state shift has no hole, and is that of the depth of r²SCAN's 1s level, for the metals too. A shift with the hole comes from the cost in total energy of taking an electron from one atom's O 1s, In 3d, Ga 2p or Zn 2p shell and out of the cell, while the valence electrons relax, without spin, and the atoms and the other core electrons are held. That cost less the 1s level's depth is set against its mean over eight O, or two atoms of that metal, drawn at random from the perfect cell, and the difference is added to the initial-state shift. A defect's cell is aligned with the perfect one on the levels of the half of the atoms that lie furthest from the defect. The atoms described are any hydroxyl's O, the nearest metal to any H on metal and, where electrons are trapped, the nearby metal or pair of metals whose spheres gain most s electrons in r²SCAN. Beside an H, those must also match the metals that hold the electrons in our DFT code. If that leaves no O or no metal, the most changed one is added, which is that within 4 Å whose 1s level the defect moves most, up or down. In, Ga and Zn count as bonded to O within 2.65, 2.35 and 2.5 Å, and to H within 2.45, 2.2 and 2.25, and H to O within 1.3.", "film's_making": "The film is modelled by 8 cubic, periodic and stoichiometric cells of 180 atoms, with no surface and no hydrogen of their own. A learned potential cooled each from a melt, at 10 K/ps from 1,900 to 700 K, at no pressure. r²SCAN relaxed the cells to zero pressure, though a cube keeps a shear stress of about 1 GPa, and aged them: it put a vacancy (neutral, and +2) or a proton at each O, or a hydride beside each metal atom, relaxed, undid that and relaxed again, and kept any form that was over 0.04 eV lower with no O–O or metal–metal bond. A wider search can still find lower ones. A sputtered or ALD film isn't made so, and its structure may differ.", "known_errors": "An initial-state shift can have the wrong sign beside a defect: in our first 450 or so defects, r²SCAN's hole added 0.4 to 1.0 eV at a hydroxyl, and took 0.3 to 1.0 eV from a metal with trapped electrons, 0.2 ± 0.1 from a hydride's metal and 0.1 ± 0.2 from an O beside a vacancy. Beside a charged defect that was alone, with no free carriers, the shifts would be roughly 0.2 eV higher for each positive charge and lower for each negative one, which can be 100% of them, and that isn't added. The few drawn atoms leave the zero of the shifts with a hole unsure by about 0.04 eV, or 8% of a shift of 0.5 eV. In five defects' cells, a cutoff of 600 eV or four k-points moved r²SCAN's shifts by at most 0.01 eV, or 2% of their mean size. Between gases, such shifts were within about 5% of those of PySCF with all electrons, though each metal had only two or three gases. No larger cell was tried, and no second code has repeated a film.", "lab_check": "Against hydroxyls' measured O 1s shifts in eight crystalline hydroxides and oxyhydroxides, r²SCAN's were 14% (0.16 eV) off on average, mostly too small, which passes our bar of 25%. LAK's and HSE06's were 12% off. In amorphous InGaZnO₄, ZnGa₂O₄ and ZnAl₂O₄, seven separations of O 1s from a metal's line, less the same in that metal's own oxide, were 92% (0.23 eV) off in r²SCAN, which misses that bar, though the sources themselves scatter by 0.1 to 0.3 eV. The shifts of metal–metal bonds in GaSe and InSe had the right sign and were 33% too small, but are too few for a test. No shift at a vacancy or a hydride was checked.", "series": "XPS shifts: single H atoms in oxygen vacancies in amorphous In–Ga oxide (In:Ga = 1:1)", "cell": {"name": "cell 1, site 78", "atoms_with_no_defect": "In36 Ga36 O108", "side_Å": 13.14, "film's_density_g/cm³": 6.02}, "charge": "−1", "hydrogen_is": "H on metal", "metals_about_the_vacant_site_in_the_perfect_film": "In3", "atoms_within_4_Å_of_the_defect_or_described_below,_by_their_numbers_in_this_cell,_xyz_in_Å": "the vacant site: 0.50 0.75 -1.39; H 179: 0.00 0.00 0.00; In 6: -0.80 1.48 -2.27; In 32: -0.28 -1.49 -0.94; In 0: 2.11 1.50 -1.97; Ga 57: 2.08 0.19 1.60; O 94: -1.91 -0.39 -1.90; O 84: 2.28 -1.35 0.57; O 92: 2.38 1.66 0.52; O 151: 1.42 -1.83 -2.13; O 80: 0.77 -0.49 2.69; O 129: -2.63 -0.46 1.19; O 78: -0.59 -2.82 0.64; O 74: 1.66 3.77 -1.46; Ga 37: -3.20 -0.05 -0.53; In 5: 1.00 -2.45 1.88; O 168: 3.74 -0.15 -1.87; In 35: 1.15 3.51 0.56; O 130: -1.30 0.78 -4.33; Ga 45: 2.98 -1.70 -1.19; O 152: -1.10 3.40 -3.07; O 120: -0.74 3.86 -0.17; O 177: 0.53 2.66 2.33; O 86: -2.96 1.81 -1.16; O 134: 3.07 2.11 -3.76; O 161: -1.17 -3.00 -2.25; In 19: -2.53 -2.71 1.40", "about_this_form": ["Its H is bonded as at charge +1, and metals nearby trap the two further electrons. Except in Ga-rich films with no In, such forms nearly always lie over their site's form at +1 in HSE06, even with the Fermi level at the conduction edge."], "atoms": [{"line": "O 1s of atom 86", "is": "the most changed O within 4 Å", "neighbours_(and_how_many_O_each_metal_has)": "Ga at 1.98 Å (5 O), In at 2.18 Å (6 O), In at 2.24 Å (6 O), In at 2.45 Å (4 O)", "from_the_defect_Å": 3.63, "in_the_perfect_film": "Ga at 2.05 Å (5 O), In at 2.17 Å (5 O), In at 2.22 Å (6 O), In at 2.23 Å (6 O)", "moved_from_there_Å": 0.09, "initial-state_shift_in_r²SCAN_eV": -0.12, "of_which_the_change_from_the_perfect_film_eV": -0.23, "shift_with_the_hole_eV": {"r²SCAN": -0.44, "LAK": -0.44, "HSE06": -0.46}}, {"line": "In 3d of atom 32", "is": "the nearest metal to an H on metal", "neighbours": "O at 2.09, 2.10, 2.19 and 2.19 Å; H at 1.79 Å; nearest metal In at 3.25 Å", "from_the_defect_Å": 1.79, "in_the_perfect_film": "O at 2.04, 2.08, 2.16, 2.19 and 2.23 Å; nearest metal Ga at 3.20 Å", "moved_from_there_Å": 0.32, "initial-state_shift_in_r²SCAN_eV": -0.55, "of_which_the_change_from_the_perfect_film_eV": -0.18, "shift_with_the_hole_eV": {"r²SCAN": -0.74, "LAK": -0.75, "HSE06": -0.8}}, {"line": "In 3d of atom 0", "is": "a metal with a share of the trapped electrons", "neighbours": "O at 2.12, 2.32, 2.37, 2.42 and 2.51 Å; nearest metal In at 2.93 Å", "from_the_defect_Å": 1.87, "in_the_perfect_film": "O at 2.06, 2.09, 2.19, 2.25, 2.29 and 2.36 Å; nearest metal Ga at 3.12 Å", "moved_from_there_Å": 0.34, "s_electrons_gained_in_r²SCAN": 0.15, "initial-state_shift_in_r²SCAN_eV": 0.39, "of_which_the_change_from_the_perfect_film_eV": 0.28, "shift_with_the_hole_eV": {"r²SCAN": -0.23, "LAK": -0.18, "HSE06": -0.24}}, {"line": "In 3d of atom 6", "is": "a metal with a share of the trapped electrons", "neighbours": "O at 2.10, 2.20, 2.23 and 2.45 Å; nearest metal In at 2.93 Å", "from_the_defect_Å": 1.74, "in_the_perfect_film": "O at 2.03, 2.06, 2.15, 2.17 and 2.21 Å; nearest metal Ga at 3.17 Å", "moved_from_there_Å": 0.41, "s_electrons_gained_in_r²SCAN": 0.09, "initial-state_shift_in_r²SCAN_eV": 0.37, "of_which_the_change_from_the_perfect_film_eV": 0.46, "shift_with_the_hole_eV": {"r²SCAN": -0.24, "LAK": -0.24, "HSE06": -0.24}}], "other_atoms_within_4_Å": {"columns": "the atom (and its neighbours), its distance from the defect in Å, its initial-state shift in r²SCAN, and the change in that from the perfect film, in eV", "rows": ["Ga 57 (4 O) 2.63 -0.02 -0.04", "O 94 (In3Ga) 2.71 -0.07 -0.01", "O 84 (InGa2) 2.72 -0.13 -0.14", "O 92 (In2Ga2) 2.82 0.71 -0.04", "O 151 (In2Ga) 2.83 -0.47 0.08", "O 80 (InGa2) 2.84 0.01 0.03", "O 129 (In2Ga) 2.92 -0.39 0.09", "O 78 (In3) 2.95 -0.61 0.01", "O 74 (In3Ga) 3.24 0.22 -0.17", "Ga 37 (5 O) 3.24 -0.22 0.09", "In 5 (5 O) 3.25 -0.22 0.01", "O 168 (InGa2) 3.39 0.02 -0.06", "In 35 (5 O) 3.44 0.01 -0.06", "O 130 (In3Ga) 3.45 0.23 -0.10", "Ga 45 (4 O) 3.48 -0.18 0.00", "O 152 (In2Ga) 3.52 -0.58 -0.13", "O 120 (In3) 3.57 -0.21 -0.07", "O 177 (InGa2) 3.58 0.41 -0.01", "O 134 (In2Ga) 3.75 -0.07 -0.07", "O 161 (In3Ga) 3.93 -0.64 0.02", "In 19 (6 O) 3.97 -0.34 0.09"]}, "initial-state_shifts_in_r²SCAN_of_the_cell's_107_O": {"mean_change_from_the_perfect_film_of_the_16_within_4_Å_eV": -0.05, "greatest_eV": {"here": 0.98, "at_the_same_sites_in_the_perfect_film": 0.97}, "number_over_+0.8_eV": {"here": 1, "at_the_same_sites_in_the_perfect_film": 2}}, "rough_addition_to_the_shifts_beside_the_defect_if_it_were_alone,_with_no_background_or_free_carriers,_as_a_point_charge_in_the_film's_calculated_static_permittivity_eV": -0.2, "mean_seconds_for_one_hole_on_16_vCPUs,_with_the_last_two_starting_from_r²SCAN's_orbitals": {"the start in PBEsol": 242, "r²SCAN": 395, "LAK": 485, "HSE06": 2584}, "run_times": ["r²SCAN ground state, with core levels and field gradients, in VASP, 2 runs (180 atoms): 535 to 832 s each on 16 vCPUs (AMD EPYC, Intel Xeon).", "single points with a core hole in r²SCAN, then LAK, then HSE06, in VASP, 4 runs (180 atoms): 2,984 to 4,265 s each on 16 vCPUs (AMD EPYC, Intel Xeon).", "LAK ground state, with core levels and field gradients, in VASP (180 atoms): 950 s on 16 vCPUs (AMD EPYC).", "HSE06 ground state, with core levels and field gradients, in VASP (180 atoms): 3,596 s on 16 vCPUs (AMD EPYC)."]}